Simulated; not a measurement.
{"formula": "Sb2S3", "space_group": "Pnma", "property": "the elastic constants, and the bulk, shear and Young's moduli", "method": {"name": "small strains, starting from the crystal as relaxed in PBE+D3", "program": "our DFT code", "run_in": "PBE+D3", "as_run": ["Our DFT code strained the relaxed crystal, in PBE+D3."], "by_quantity": ["bulk modulus: PBE+D3, Hill's mean"], "in_general": "The cell is strained slightly along each independent direction, its atoms are relaxed, and the elastic constants are read from the stresses, in the ground state's own method and magnetic order. The moduli are Hill's means for a dense polycrystal at 0 K. They say how a perfect crystal gives at first, and nothing of when it yields or breaks. Our DFT code, VASP or ABINIT gives the forces and stresses, and our own scripts fit the constants to them. Outside our DFT code they also relax the atoms, and they correct VASP's stress for its cutoff.", "caveats": ["The moduli of chains, molecules or separate atoms can depend strongly on how dispersion forces are treated. In our tests on seven such crystals, rVV10 multiplied r²SCAN's bulk modulus by 1.0 to 2.1, most in a noble gas and least in those with hydrogen bonds."]}, "notes": ["Our DFT code strained the relaxed crystal, in PBE+D3.", "The moduli of chains, molecules or separate atoms can depend strongly on how dispersion forces are treated. In our tests on seven such crystals, rVV10 multiplied r²SCAN's bulk modulus by 1.0 to 2.1, most in a noble gas and least in those with hydrogen bonds."], "structure": {"cell": {"a": 11.161, "b": 3.845, "c": 10.944}, "sites": [["Sb", "4c", 0.021, 0.25, 0.1737], ["Sb", "4c", 0.3456, 0.25, 0.9655], ["S", "4c", 0.0506, 0.25, 0.6266], ["S", "4c", 0.2112, 0.25, 0.3063], ["S", "4c", 0.3755, 0.25, 0.5586]], "relaxed_in": "PBE+D3", "starting_structure": "a measured one from the Crystallography Open Database"}, "values": {"bulk_modulus_in_GPa": 34, "shear_modulus_in_GPa": 20, "Young's_modulus_in_GPa": 49}, "notes_on_the_results": {"notes": ["Elastic constants in GPa (atoms relaxed under strains of about 1%, x along a and y in the plane of a and b): C₁₁ = 41.8, C₁₂ = 18.7, C₁₃ = 15.4, C₂₂ = 96.6, C₂₃ = 29.2, C₃₃ = 61.5, C₄₄ = 34.6, C₅₅ = 18.2, C₆₆ = 9.9.", "A polycrystal, by Hill's mean: bulk modulus 33.7 GPa, shear modulus 19.6 GPa, Young's modulus 49.3 GPa, Poisson's ratio 0.26."]}, "run_times": {"this_calculation": ["Our DFT code, PBE+D3 relaxation in a fixed cell for the elastic constants, 7 runs (20 atoms, 40 k-points): from 11 s (3 steps) to 35 s (6 steps) on 16 vCPUs, summing to 3.0 min."]}}